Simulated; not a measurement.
{"formula": "HgV2(P2O7)2", "space_group": "P-1", "property": "orbital make-up of the electronic states", "method": {"name": "r²SCAN+U (U = 1 eV on V), with Löwdin's projections of the states", "program": "our DFT code", "known_error": "In our tests on eleven compounds of Cr to Ni, VASP's U, which acts on other orbitals than our DFT code's, gave the d states 1 to 9 points more of the valence edge, in one made the lowest empty state another band's, and moved the d states' centre up by up to 0.4 eV and the anion's p down by up to 0.6 in the five where those were compared, while another choice of orbitals often changes a share by 10 to 60% of itself."}, "notes": ["Our DFT code projects the states on free atoms' orbitals, made orthogonal by Löwdin's method, and our own script averages over energy, so counts and shares are approximate.", "A shell's centre is the mean energy of the middle 80% of its filled states, over all its element's atoms, and its marks are the means around their 10% and 90% points. Its count includes its share of the bonds, so a formally empty shell has one too.", "Energies are from the valence-band top, and states are counted down to −12 eV, or −17 for Hg 5d. A shell may have gaps between its marks, so its centre is a mean and needn't be a level. Weight in a distant band can pull a mark far out, and the centre too.", "The U lowers the filled states of the shell that it acts on and raises the empty ones, so these figures depend on its size.", "The shares of the highest filled and the lowest empty state are means over any states that are degenerate with them. Those within 0.3 eV can differ, since a flatter band nearby can outweigh that state.", "The rest of the states lies in shells that aren't named, such as most elements' outer s, or in no orbital, as between the atoms. At the lowest empty state it is so large that the named shells are a poor description. Most metals' empty p shells aren't projected on, so their neighbours' counts and shares take in part of that weight.", "These states are calculated without spin–orbit coupling, which would split Hg 5d.", "The remaining notes are on the crystal's structure and ground state.", "In our tests on oxides, the gap in r²SCAN with a U missed measured ones by 0.5 eV on average, and was about as often too wide as too narrow.", "r²SCAN+U can choose the wrong magnetic order, or give one to a crystal that really has none."], "caution": "Some of these results are doubtful; see the notes after them.", "values": {"filled_shells": {"Hg 5d": {"electrons_per_atom": 9.8, "centre_eV": -6.99, "lower_mark_eV": -8.5, "upper_mark_eV": -5.3}, "V 3d": {"electrons_per_atom": 3.0, "centre_eV": -2.47, "lower_mark_eV": -7.3, "upper_mark_eV": -0.1}, "P 3p": {"electrons_per_atom": 1.1, "centre_eV": -7.17, "lower_mark_eV": -10.7, "upper_mark_eV": -4.0}, "O 2p": {"electrons_per_atom": 5.0, "centre_eV": -4.85, "lower_mark_eV": -8.6, "upper_mark_eV": -2.5}}, "shares_within_0.3_eV_of_the_valence_band_top_percent": {"V 3d": 78, "O 2p": 18, "P 3p": 1, "the rest": 3}, "shares_within_0.3_eV_of_the_conduction_band_bottom_percent": {"V 3d": 67, "O 2p": 14, "P 3p": 1, "Hg 5d": 1, "the rest": 17}, "shares_of_the_highest_filled_state_percent": {"V 3d": 77, "O 2p": 19, "P 3p": 1, "the rest": 3}, "shares_of_the_lowest_empty_state_percent": {"O 2p": 16, "V 3d": 9, "Hg 5d": 5, "P 3p": 1, "the rest": 69}, "other_spins_edge_below_the_valence_band_top_eV": 1.97, "other_spins_edge_above_the_conduction_band_bottom_eV": 0.1, "top_and_bottom_have_opposite_spins": true}, "structure": {"cell": {"a": 4.86, "b": 6.916, "c": 8.114, "alpha": 93.03, "beta": 93.28, "gamma": 106.1}, "sites": [["Hg", "1a", 0, 0, 0], ["V", "1b", 0, 0, 0.5], ["V", "1e", 0.5, 0.5, 0], ["P", "2i", 0.0286, 0.6406, 0.7577], ["P", "2i", 0.3804, 0.7576, 0.3071], ["O", "2i", 0.1234, 0.8188, 0.6589], ["O", "2i", 0.1332, 0.3034, 0.0901], ["O", "2i", 0.1737, 0.8873, 0.3108], ["O", "2i", 0.2071, 0.5317, 0.3479], ["O", "2i", 0.2673, 0.5569, 0.8169], ["O", "2i", 0.3747, 0.1918, 0.5623], ["O", "2i", 0.4702, 0.742, 0.1293]], "relaxed_in": "r²SCAN+U (U = 1 eV on V)", "starting_structure": "a measured one from the Crystallography Open Database"}, "ground_state": {"method": "r²SCAN+U", "program": "our DFT code", "energy_above_hull_meV_per_atom": 0, "magnetic_order": "ferromagnetic", "kind_of_order_is_decided_in_this_method": false}, "notes_on_the_results": {"notes": ["What a shell has below the lowest energy that is counted, as in the 2s bands of N, O and F, is left out, so its count can be short. That limit may run through a band here, so the marks and centres of P 3p may depend on it.", "The remaining notes are on the crystal's structure and ground state.", "The magnetic order is undecided, since the lowest states are too close to rank with confidence.", "The gap depends on the order: in r²SCAN+U and on the same k-points, another state, with opposed spins and no net moment, has a gap that is 0.11 eV wider.", "The electrons with a U may settle in several states, and this is the lowest that a search found in this cell."]}, "run_times": {"this_property": ["Our DFT code, r²SCAN+U single point with density of states (21 atoms, 72 k-points, 756-point k-mesh for the density of states, spin-polarised): 2.0 min on 16 vCPUs (AMD EPYC)."]}}